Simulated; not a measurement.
{"formula": "Ba6PdCu", "space_group": "P-31c", "property": "surface energy and work function", "of": {"face": "(0 0 0 1)", "termination": "half a plane of Cu, with 3 Ba at 1.93 Å beneath it as cut"}, "method": {"name": "r²SCAN on a slab", "program": "dft", "known_error": "In our r²SCAN tests on four faces of Fe and Ni, work functions were 0.25 to 1.0 eV too low, and Fe's mean surface energy matched measurement; other magnets' are untested."}, "notes": ["The slab was started in the crystal's magnetic order, and no other was tried at the face.", "The surface stress is rough: in our test on one face of a metal, it went from 0.8 to 1.9 N/m with the mesh and the thickness.", "The cut leaves half of one plane on each side, and a face that ends in a whole plane can have very different values.", "The cut breaks 5.5 Ba–Cu (3.27 Å) bonds per nm², for the two new faces together.", "The slab is bare and stoichiometric. A learned potential (PET-OMat) chose its cut and starting positions, from which r²SCAN relaxed it. A reconstruction may have been missed, and no other thickness was tried.", "The remaining notes are on the crystal's structure and ground state.", "r²SCAN can give a metal moments that are too large, or that the real one lacks, and can choose the wrong order."], "caution": "The crystal's structure or ground state is in some doubt; see the notes after the results.", "values": {"surface_energy_J_per_m2": 0.4, "work_function_eV": 2.63, "tensile_surface_stress_averaged_over_directions_N_per_m": -0.1, "outer_atoms_move_out_from_slab_middle_A": {"Cu": -0.12}}, "structure": {"cell": {"a": 7.938, "c": 15.184}, "sites": [["Ba", "12i", 0.0058, 0.3288, 0.123], ["Pd", "2b", 0, 0, 0], ["Cu", "2c", "1/3", "2/3", 0.25]], "relaxed_in": "r²SCAN", "starting_structure": "a calculated one from the Alexandria database", "slab": {"atoms": 32, "thickness_A": 15.2, "surface_cell": {"a": 7.94, "b": 13.75, "gamma": 90.0}}}, "ground_state": {"method": "r²SCAN", "program": "dft", "energy_above_hull_meV_per_atom": 30, "magnetic_order": "ferromagnetic", "kind_of_order_is_decided_in_this_method": false}, "notes_on_the_results": {"notes": ["Another cut of this face gives 0.4 J/m², as the mean of its two sides.", "The remaining notes are on the crystal's structure and ground state.", "The magnetic order is undecided, since no order with opposed spins was tried."]}, "run_times": {"this_property": ["The learned potential PET-OMat, first guess at the structure, which DFT may not use (16 atoms): 8 s on 4 vCPUs (AMD EPYC).", "The learned potential PET-OMat, screening and relaxations of candidate slabs, 3 runs (at most 96 atoms): from 29 s (1 face) to 5.2 min (14 faces) on 16 vCPUs, summing to 7.6 min.", "r²SCAN relaxation in a fixed cell, 6 runs (spin-polarised, cell with vacuum): from 2.4 min (16 atoms, 25 k-points, 4 steps) to 72 min (32 atoms, 15 k-points, 6 steps) on 16 vCPUs, summing to 2.2 h.", "r²SCAN relaxation in a fixed cell (64 atoms, 9 k-points, spin-polarised, cell with vacuum, 20 steps): 2.7 h on 32 vCPUs (Intel Xeon).", "r²SCAN single point, 12 runs (spin-polarised): from 71 s (16 atoms, 49 k-points, cell with vacuum) to 2.6 h (64 atoms, 16 k-points, cell with vacuum) on 16 vCPUs, summing to 5.8 h.", "Together these used 218 vCPU-hours.", "These runs were for 7 cuts of its faces together."]}}